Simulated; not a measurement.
{"formula": "BaSrO2", "space_group": "R-3m", "property": "point defect", "of": {"defect": "F on O's site"}, "method": {"name": "HSE06 supercell at one k-point, with the atoms held where r²SCAN left them after a search in PBEsol, and corrected for its size", "program": "VASP 6.6.1, with our DFT code for the band gap and the permittivities, and pydefect 0.10.1 for the correction", "known_error": "Twenty donors' levels were 0.13 eV from measured ones on average, but the eight deeper than 0.1 eV were 0.3 off and the worst 1.2."}, "notes": ["Charges from +1 to −1 were calculated, in a supercell of 48 atoms whose images lie 10.0 Å apart. There, at one mean-value k-point, away from Γ, VASP relaxed ten defect structures with PBEsol, and then, with r²SCAN, the best at each charge that the defect held. A relaxation stops, often at its first step in the second functional, once it is predicted to gain under 4 meV more in the first or 8 meV in the second, and that gain is counted. One that runs out of steps may have up to 50 meV left. The size correction (after Kumagai and Oba) uses a static permittivity of 28 to 29 by axis.", "Only the nearest neighbours are listed, so longer bonds may be left out.", "The remaining notes are on the crystal's structure and ground state.", "The gap in r²SCAN is typically 20 to 30% too narrow, by our tests."], "caution": "Some of these results are doubtful; see the notes after them.", "structure": {"cell": {"a": 3.775, "c": 18.621}, "sites": [["Ba", "3a", 0, 0, 0], ["Sr", "3b", 0, 0, 0.5], ["O", "6c", 0, 0, 0.2448]], "relaxed_in": "r²SCAN", "starting_structure": "a calculated one from the Materials Project"}, "values": {"host_band_gap_eV": 4.0, "stable_charges": [1, 0], "transition_levels": [{"charges": "+1/0", "above_valence_band_eV": 4.0, "below_conduction_band_eV": 0.0, "kind": "shallow donor"}]}, "ground_state": {"method": "r²SCAN", "program": "our DFT code", "energy_above_hull_meV_per_atom": 23, "magnetic_order": "none"}, "notes_on_the_results": {"notes": ["VASP then ran HSE06 on two of the defect's structures and on the perfect cell, with the atoms held. Those are the states that were stable in r²SCAN or might become so, and the hybrid hasn't tested any other charge. The valence-band top is the perfect cell's highest level, moved by r²SCAN's step from its k-point to the true top, and the gap of 4.0 eV is HSE06's by our DFT code.", "As the Fermi level rises through the gap, the defect's charge goes from +1 to 0. (+1/0) is shallow: no deeper state of its electron was found, and a hydrogen-like model with a calculated band mass of 0.5 free-electron masses binds it by under 0.01 eV. No negative state was found to be stable in the gap.", "Counting from the valence-band top, the study from r²SCAN's energies, in the same gap, has (+1/0) shallow, under 0.01 eV from the conduction-band bottom by a hydrogen-like model.", "At a charge of +1, it has 3 Sr at 2.69 Å and 3 Ba at 2.86 Å, where O had 3 Sr at 2.62 Å and 3 Ba at 2.73 Å.", "In HSE06 some of the charge is in a band at a charge of 0, so that state is left out.", "At a charge of −1 the extra electrons spread widely from each of the search's usual starting structures that settled in PBEsol, whose conduction band lies too low. So four distorted starting structures were relaxed again at a k-point where that band lies 0.52 eV higher. None gave a settled structure with those electrons localised in the gap. A DX centre isn't ruled out.", "These further numbers aren't settled. A state at a charge of 0 isn't counted, since some of the charge is in a band. If it is counted, then by HSE06's own states, at +1 and 0, (+1/0) lies 0.07 eV inside the conduction band. The energy of so spread an electron depends on the cell. At its one k-point, the perfect crystal's lowest empty level lies 0.33 eV above the conduction-band bottom, and the electron gains up to 0.14 eV by exchange with itself.", "A shallow level's depth isn't the hybrid's own, since the model takes its mass and permittivity from the study in r²SCAN. HSE06 often makes so wide a gap too narrow, by a few tenths of an eV or, in the widest, by over 2 eV, so levels may lie further from one edge or both than is given, and one just inside the true gap may be missed.", "The remaining notes are on the crystal's structure and ground state.", "Learned potentials relaxed some other structures of this formula and put them higher, and DFT didn't calculate them, so one may still be lower."]}, "run_times": {"this_property": ["Our DFT code, r²SCAN single point (4 atoms, 108 k-points): 3 s on 4 vCPUs (Intel Xeon 6975P-C).", "Our DFT code, HSE06 single point (4 atoms, 64 k-points): 4 s on 16 vCPUs (AMD EPYC).", "Our DFT code, r²SCAN single point with band energies (4 atoms, 256 k-points, bands at 4 k-points): 4 s on 4 vCPUs (AMD EPYC 9R45).", "Our DFT code, r²SCAN DFPT Γ-point phonons, permittivity and Born charges with their ground state (4 atoms, 108 k-points, further k-points of its own for the field's response): 30 s on 4 vCPUs (Intel Xeon Platinum 8259CL).", "pydefect, finite-size charge corrections, 10 runs: 2 to 3 s each on 4 vCPUs, summing to 22 s.", "Its runs, timed or not, include those on the perfect crystal, and the semilocal search for the defect's structures."]}}